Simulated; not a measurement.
{"formula": "Na4GaCr3O8", "space_group": "R-3m", "property": "effective masses", "method": {"name": "r²SCAN+U without spin–orbit coupling or phonons, as the bare bands' conductivity masses, averaged over each edge's carriers at 300 K", "program": "The DFT code and BoltzTraP2 26.3.1"}, "notes": ["A carrier's mass is the harmonic mean over directions.", "The distance to the next band is the least at one k-point, among the states within 0.1 eV of the edge.", "The masses are averaged over magnetic domains.", "The moments are held in their order, which a real crystal may have lost at 300 K. Another order, even of nearly the same energy, can halve or double a heavy mass.", "The calculated cell is nearly 8 copies of a smaller one. That folds the bands, so the next band can be the same one, brought from another wavevector.", "These masses can depend strongly on the U, and with the same U two codes differed by a quarter in one of our tests. Real carriers in such a crystal may hop as small polarons, which are left out.", "The remaining notes are on the crystal's structure and ground state.", "In our tests on oxides, the gap in r²SCAN with a U missed measured ones by 0.5 eV on average, and was about as often too wide as too narrow.", "r²SCAN+U can choose the wrong magnetic order, or give one to a crystal that really has none."], "caution": "Some of these results are doubtful; see the notes after them.", "values": {"electron_mass_mₑ": 1.8, "electron_masses_by_direction_mₑ": {"in the ab plane": 1.4, "along c": 3.3}, "electron_density_of_states_mass_mₑ": 2.0, "effective_density_of_conduction_states_at_300_K_per_cm3": 6.8e+19, "distance_to_the_next_conduction_band_of_its_spin_eV": 0.08, "hole_mass_mₑ": 5.4, "hole_masses_by_direction_mₑ": {"in the ab plane": 4.7, "along c": 8.0}, "hole_density_of_states_mass_mₑ": 6.6, "effective_density_of_valence_states_at_300_K_per_cm3": 4.3e+20, "distance_to_the_next_valence_band_of_its_spin_eV": 0.04}, "structure": {"cell": {"a": 5.962, "c": 15.888}, "sites": [["Na", "3a", 0, 0, 0], ["Na", "9e", 0.5, 0, 0], ["Ga", "3b", 0, 0, 0.5], ["Cr", "9d", 0.5, 0, 0.5], ["O", "6c", 0, 0, 0.2329], ["O", "18h", 0.1663, 0.8337, 0.5662]], "relaxed_in": "r²SCAN+U (U = 1 eV on Cr)", "starting_structure": "a calculated one from the Alexandria database"}, "ground_state": {"method": "r²SCAN+U", "program": "dft", "energy_above_hull_meV_per_atom": 6, "magnetic_order": "antiferromagnetic", "kind_of_order_is_decided_in_this_method": false}, "notes_on_the_results": {"notes": ["The remaining notes are on the crystal's structure and ground state.", "The magnetic order is undecided, since the lowest states are too close to rank with confidence.", "In its magnetic order, a distortion shifts atoms by up to 0.01 Å, which is averaged out in the structure that is given."], "on_the_method": {"known_error": "We have no test on magnets or on bands as narrow as its holes', whose masses depend strongly on the functional and the U, and whose real carriers often hop as small polarons."}}, "run_times": {"this_property": ["r²SCAN+U single point with band energies, 5 runs (32 atoms, 160 k-points, spin-polarised): from 51 s (bands at 53 k-points) to 4.3 min (bands at 320 k-points) on 16 vCPUs, summing to 14 min.", "BoltzTraP2, band interpolation and Boltzmann transport (32 atoms, 26 bands, 465 irreducible k-points): 10 s on 4 vCPUs (AMD EPYC).", "Together these used 3.7 vCPU-hours."]}}